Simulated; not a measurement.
{"subject": "Diffusion of one Pd adatom at a close-packed step of Ta(110)", "series": ["Adatoms at a close-packed step of Ta(110), in which the adatom changes", "Pd adatoms at a close-packed step of metals' bcc (110) faces, in which the substrate's metal changes"], "substrate": "The cell has Ta₈₀ and one adatom, in 11.37 × 12.28 Å at 90°, and is 25.1 Å high. It was cut from the bcc crystal (a = 3.281 Å in PBEsol), with close-packed rows along x, and its lowest 40 atoms are held. The slab is the vicinal (5 4 1) face, whose straight steps have no kinks and lie only four or five rows apart. The clean slab was relaxed in each semilocal method, also from one random shake, which found nothing lower by over 0.02 eV. No other reconstruction was tried, whatever the real face does.", "method": {"PBEsol": "Plane-wave PAW in the DFT code, with a cutoff of 420 eV (the middle of a smooth one), 3 × 3 k-points centred on Γ, Gaussian smearing of 0.15 eV extrapolated to zero, and a dipole correction. Sites and saddles were run without spin, unless a test of each found a lower magnetic state. Each site and saddle is converged to 0.03 eV/Å on DFT's own forces, and each saddle's DFT curvature along its path is negative or nearly zero, unless a doubt says otherwise. Forces had an SCF tolerance of 1e-6 eV an atom, which is looser than the default. Each energy had the default, and the program's search for lower electronic states. In a magnetic slab that search keeps the order of the slab's moments.", "r²SCAN+rVV10": "Converged in the same way at its own lattice constant (+0.4%), with a cutoff of 450 eV. Its points began at PBEsol's, and it had no search of its own for other sites or paths.", "RPBE": "Converged in the same way at its own lattice constant (+1.8%), with a cutoff of 420 eV. Its points began at PBEsol's, and it had no search of its own for other sites or paths.", "search": "The learned potential PET-MAD-S v1.6.0 and then PET-OMAD-S v1.0.0, corrected to this case's 46 PBEsol points, proposed the structures. From 26 unlike places it found 4 sites and traced 5 paths between sites, and 2 exchanges with one surface atom, of which DFT followed the lowest if it came within about 0.6 eV of the hops. Every energy here is DFT's, but which sites a saddle joins, and the stability of each point in other directions, rest on that corrected potential.", "left_out": "The energies have no zero-point or thermal part, and no spin–orbit coupling. The cell is neutral, and the surface has no defects but those named."}, "known_errors": ["Against 5 measured barriers along steps, r²SCAN+rVV10's median error is 35% (0.27 eV), and against 10 measured Ehrlich–Schwoebel barriers it is 0.15 eV (120% of their mean size), with 0.68 eV the worst. PBEsol's are 39% and 136%, and RPBE's 30% and 98%. Always guessing the median measured value would err by 18% and 0.05 eV (44%), so both miss our marks. It was noticed afterwards that one measured descent probably counts from a trap at the step's brink. Counted so, r²SCAN+rVV10's median error falls to 0.10 eV (85%), which still misses. Real steps have kinks, at which descent can be easier. On flat faces, mostly of metals, r²SCAN+rVV10's barriers have a median error of 26% against 87 measurements, which misses our mark of 20%.", "Against 26 measured adsorption energies of metal atoms, nearly all on metals, r²SCAN+rVV10's median error is 26% (0.53 eV; always guessing the measured median gives 15%), and it binds too strongly in 21. That misses our mark of 10%.", "A harder search from other starts, begun on another potential, was made for 7 random cases of this sort (1 slower one had not ended, and may do worse). It changed none of 27 barriers by over 0.03 eV, and 1 more had a value in only one of the searches. Rearranged structures are only met by chance, and it met one over 0.1 eV below the usual search's lowest in none of those cases.", "In 4 random cases at steps, one more layer with a finer k-mesh and more vacuum changed barriers by a mean of 0.02 eV (4% of their mean size) and at most 0.05 eV, and adsorption energies by a mean of 0.01 eV (1% or less of their mean size) and at most 0.01 eV. It changed one case's Ehrlich–Schwoebel barriers by more, from +0.09 to -0.06 eV by a hop, and from -0.07 to -0.16 by exchange. Wider terraces weren't tried. "], "meanings": "An adsorption energy is from the clean slab and the free atom, and is negative where the atom binds. The terrace's hop runs along the step, between the first and second rows behind the edge's own. A barrier for descending counts from the lowest site at the brink, or from the terrace's if the brink has none. An Ehrlich–Schwoebel barrier is the descent's saddle less that of the terrace's hop. In an exchange the adatom takes the place of an atom of the edge, and pushes it out to the step's foot. Exchange on the terrace and along the foot isn't covered, though on some (100) faces it is the terrace's easier move.", "doubts": ["Some of these results are doubtful; see the notes after them."], "energies_eV": {"barrier for hopping on the terrace": {"PBEsol": 0.554, "r²SCAN+rVV10": 0.548, "RPBE": 0.5}, "barrier for hopping along the step's foot": {"PBEsol": 0.512, "r²SCAN+rVV10": 0.514, "RPBE": 0.447}, "barrier for descending by a hop": {"PBEsol": 1.143, "r²SCAN+rVV10": 1.18, "RPBE": 0.975}, "Ehrlich–Schwoebel barrier, by a hop": {"PBEsol": 0.735, "r²SCAN+rVV10": 0.771, "RPBE": 0.598}, "barrier for descending by exchange": {"PBEsol": 1.074, "r²SCAN+rVV10": 1.12, "RPBE": 1.157}, "Ehrlich–Schwoebel barrier, by exchange": {"PBEsol": 0.666, "r²SCAN+rVV10": 0.71, "RPBE": 0.78}, "energy at the step's foot, from the terrace": {"PBEsol": -0.443, "r²SCAN+rVV10": -0.433, "RPBE": -0.278}, "adsorption energy at the step's foot": {"PBEsol": -5.779, "r²SCAN+rVV10": -5.844, "RPBE": -4.612}}, "agreement_between_methods": ["The barrier for hopping along the step's foot spans 0.067 eV among these 3 methods, or 14% of their mean size.", "The adsorption energy at the step's foot spans 1.232 eV among these 3 methods, or 23% of their mean size.", "Of descent by a hop and descent by exchange, descent by a hop is lower in RPBE, while descent by exchange is lower in PBEsol and r²SCAN+rVV10.", "They agree on the sign of each energy that more than one of them gives."], "rates_per_second": {"about": "At 25, 100, 250 and 400 °C, for crossing one copy of that saddle from the site that its barrier counts from, by transition-state theory with no tunnelling or recrossing. Every method takes PBEsol's prefactors, which treat the adatom alone, on a held slab, as a quantum harmonic oscillator. The prefactors haven't been checked against measurements, and an error of 0.1 eV in a barrier changes a rate 49-fold at 25 °C and 5.6-fold at 400 °C.", "hopping on the terrace": {"prefactor": "1.5e12, 1.5e12, 1.5e12, 1.5e12 (from vibrations of 1.5, 3.2 and 5.2 THz at the site, and 3.1 and 5.3 THz across the saddle)", "PBEsol": "6.5e2, 5.0e4, 6.9e6, 1.1e8", "r²SCAN+rVV10": "8.2e2, 6.0e4, 7.9e6, 1.2e8", "RPBE": "5.3e3, 2.7e5, 2.3e7, 2.7e8", "fastest_over_slowest": "8.2, 5.4, 3.3, 2.5"}, "hopping along the step's foot": {"prefactor": "2.1e12, 2.1e12, 2.1e12, 2.1e12 (from vibrations of 2.2, 2.7 and 4.7 THz at the site, and 2.7 and 4.7 THz across the saddle)", "PBEsol": "4.8e3, 2.6e5, 2.5e7, 3.1e8", "r²SCAN+rVV10": "4.4e3, 2.4e5, 2.4e7, 3.0e8", "RPBE": "6.0e4, 2.0e6, 1.1e8, 9.6e8", "fastest_over_slowest": "14, 8, 4.4, 3.2"}, "descending by a hop": {"prefactor": "1.6e12, 1.6e12, 1.6e12, 1.6e12 (from vibrations of 1.5, 3.1 and 5.2 THz at the site, and 2.8 and 5.2 THz across the saddle)", "PBEsol": "7.8e-8, 6.0e-4, 1.6e1, 4.5e3", "r²SCAN+rVV10": "1.9e-8, 1.9e-4, 7.0e0, 2.4e3", "RPBE": "5.4e-5, 1.1e-1, 6.6e2, 8.2e4", "fastest_over_slowest": "2.9e3, 5.9e2, 94, 34"}, "descending by exchange": {"prefactor": "1.5e12, 1.5e12, 1.5e12, 1.5e12 (assumed to be that for hopping on the terrace, so these rates may be tenfold off or more)", "PBEsol": "1.1e-6, 4.7e-3, 6.8e1, 1.4e4", "r²SCAN+rVV10": "1.8e-7, 1.1e-3, 2.4e1, 6.2e3", "RPBE": "4.2e-8, 3.6e-4, 1.1e1, 3.3e3", "fastest_over_slowest": "25, 13, 6.3, 4.2"}}, "sites_and_saddles_in_PBEsol": {"terrace site": {"nearest_neighbours_A": "2 Ta at 2.56, 1 Ta at 2.90, 1 Ta at 2.92", "distance_beyond_the_edge's_row_A": -3.88, "height_over_the_edge's_row_A": 1.98, "most_displaced_atom_of_the_slab": "Ta, by 0.08 Å", "adatom's_Bader_charge_e": -0.75, "adatom's_Hirshfeld_moment_muB": 0.0, "change_in_the_work_function_eV": -0.12, "atoms_around_the_adatom_A": "Pd 0.00 0.00 0.00; Ta -0.99 -1.73 -1.60; Ta 1.03 1.03 -2.11; Ta -1.82 0.95 -2.05; Ta 1.84 -1.62 -1.58; Ta 0.02 -0.74 -4.03"}, "saddle on the terrace": {"energy_over_the_terrace_site_eV": 0.554, "nearest_neighbours_A": "1 Ta at 2.50, 1 Ta at 2.51", "distance_beyond_the_edge's_row_A": -3.86, "height_over_the_edge's_row_A": 2.05, "most_displaced_atom_of_the_slab": "Ta, by 0.18 Å", "adatom's_Bader_charge_e": -0.7, "adatom's_Hirshfeld_moment_muB": 0.0, "change_in_the_work_function_eV": -0.11, "adatom's_rough_share_of_the_motion_along_the_path": 0.96, "atoms_around_the_adatom_A": "Pd 0.00 0.00 0.00; Ta 0.48 -1.76 -1.71; Ta -0.48 1.07 -2.22; Ta -2.33 -1.62 -1.61; Ta 2.33 0.96 -2.09; Ta 3.30 -1.67 -1.67; Ta -3.31 1.00 -2.17"}, "site at the brink": {"energy_over_the_terrace_site_eV": 0.146, "nearest_neighbours_A": "1 Ta at 2.55, 1 Ta at 2.57, 1 Ta at 2.89, 1 Ta at 2.91", "distance_beyond_the_edge's_row_A": -1.19, "height_over_the_edge's_row_A": 1.95, "most_displaced_atom_of_the_slab": "Ta, by 0.17 Å", "adatom's_Bader_charge_e": -0.75, "adatom's_Hirshfeld_moment_muB": 0.0, "change_in_the_work_function_eV": -0.08, "atoms_around_the_adatom_A": "Pd 0.00 0.00 0.00; Ta -0.87 -1.70 -1.69; Ta 0.99 1.09 -2.11; Ta 1.96 -1.39 -1.60; Ta -1.85 0.94 -2.04; Ta 0.05 -0.74 -4.04"}, "saddle of the descent by a hop": {"energy_over_the_terrace_site_eV": 1.289, "nearest_neighbours_A": "2 Ta at 2.51", "distance_beyond_the_edge's_row_A": 1.0, "height_over_the_edge's_row_A": 1.78, "most_displaced_atom_of_the_slab": "Ta, by 0.05 Å", "adatom's_Bader_charge_e": -0.62, "adatom's_Hirshfeld_moment_muB": 0.0, "change_in_the_work_function_eV": 0.03, "adatom's_rough_share_of_the_motion_along_the_path": 0.96, "atoms_around_the_adatom_A": "Pd 0.00 0.00 0.00; Ta -1.48 0.64 -1.93; Ta 1.46 0.66 -1.93; Ta 0.36 -1.22 -3.68; Ta 0.38 3.18 -2.32; Ta -0.51 1.44 -4.29"}, "saddle of the descent by exchange": {"energy_over_the_terrace_site_eV": 1.221, "nearest_neighbours_A": "1 Ta at 2.56, 1 Ta at 2.63, 1 Ta at 2.79, 1 Ta at 2.88, 1 Ta at 2.95, 1 Ta at 3.06", "distance_beyond_the_edge's_row_A": -0.5, "height_over_the_edge's_row_A": 0.84, "most_displaced_atom_of_the_slab": "Ta, by 1.92 Å, with its neighbours 1 Ta at 2.56, 1 Pd at 2.56, 1 Ta at 2.59, 1 Ta at 2.93 Å", "adatom's_Bader_charge_e": -0.97, "adatom's_Hirshfeld_moment_muB": 0.0, "change_in_the_work_function_eV": 0.0, "adatom's_rough_share_of_the_motion_along_the_path": 0.43, "atoms_around_the_adatom_A": "Pd 0.00 0.00 0.00; Ta 0.29 -2.49 -0.50; Ta -1.30 1.94 -1.21; Ta 1.66 1.95 -1.11; Ta 2.67 -0.80 -0.74; Ta 0.63 0.09 -2.88; Ta -2.88 -0.65 -0.83; Ta -1.32 -2.51 -2.53; Ta -2.21 0.19 -3.17; Ta 1.66 -2.55 -2.66"}, "site at the step's foot": {"energy_over_the_terrace_site_eV": -0.443, "nearest_neighbours_A": "1 Ta at 2.53, 1 Ta at 2.74, 1 Ta at 2.75, 1 Ta at 2.90", "distance_beyond_the_edge's_row_A": 2.56, "height_over_the_edge's_row_A": -0.16, "most_displaced_atom_of_the_slab": "Ta, by 0.14 Å", "adatom's_Bader_charge_e": -0.85, "adatom's_Hirshfeld_moment_muB": 0.0, "change_in_the_work_function_eV": 0.01, "atoms_around_the_adatom_A": "Pd 0.00 0.00 0.00; Ta 0.99 0.71 -2.22; Ta -0.87 2.59 -0.25; Ta -0.92 -2.00 -1.64; Ta -1.92 0.69 -2.06; Ta 1.93 2.43 -0.34; Ta 1.93 -1.94 -1.64"}, "saddle along the step's foot": {"energy_over_the_terrace_site_eV": 0.07, "nearest_neighbours_A": "1 Ta at 2.52, 1 Ta at 2.68, 1 Ta at 2.70", "distance_beyond_the_edge's_row_A": 2.61, "height_over_the_edge's_row_A": -0.07, "most_displaced_atom_of_the_slab": "Ta, by 0.16 Å", "adatom's_Bader_charge_e": -0.8, "adatom's_Hirshfeld_moment_muB": 0.0, "change_in_the_work_function_eV": 0.02, "adatom's_rough_share_of_the_motion_along_the_path": 0.94, "atoms_around_the_adatom_A": "Pd 0.00 0.00 0.00; Ta -0.49 0.77 -2.35; Ta 0.59 2.58 -0.37; Ta 0.57 -1.96 -1.76; Ta 2.37 0.70 -2.14; Ta -2.25 -1.92 -1.72; Ta -2.24 2.55 -0.41; Ta -3.32 0.72 -2.21"}}, "clean_surface": {"work_function_eV": {"PBEsol": 4.48, "r²SCAN+rVV10": 4.53, "RPBE": 4.24}, "largest_Hirshfeld_moment_of_an_atom_muB": {"PBEsol": 0.0, "r²SCAN+rVV10": 0.38, "RPBE": 0.0}}, "free_atom": {"moment_muB": {"PBEsol": 0.0, "r²SCAN+rVV10": 0.0, "RPBE": 0.0}}, "notes_on_the_results": {"doubts": ["For the terrace site, saddle on the terrace and saddle of the descent by exchange, the program warned in r²SCAN+rVV10 that it couldn't confirm the electronic state as the lowest.", "The clean slab is magnetic in r²SCAN+rVV10 (up to 0.38 μB on an atom), but not in PBEsol and RPBE. That magnetism may be an error of the functional, which its values then carry."]}, "run_times": ["r²SCAN+rVV10 relaxation of a bulk metal in the DFT code (1 atoms): 12 s on 8 vCPUs (AMD EPYC).", "r²SCAN+rVV10 relaxation of a clean slab (80 atoms): 391 s on one H100.", "PBEsol relaxation of a bulk metal in the DFT code (1 atoms): 8 s on 8 vCPUs (AMD EPYC).", "PBEsol relaxation of a clean slab, 2 runs (80 atoms): 20 to 40 s each on one H100.", "search for sites and paths on the learned potential PET-MAD-S v1.6.0 (81 atoms): 244 s on 8 vCPUs (Intel Xeon).", "PBEsol single points that steer the search in the DFT code, 9 runs (81 atoms): 17 to 29 s each on one H100.", "search for sites and paths on the learned potential PET-OMAD-S v1.0.0, corrected to the DFT points so far, 3 runs (81 atoms): 107 to 268 s each on 8 vCPUs (Intel Xeon).", "PBEsol points that settle a minimum, and its search for lower states, in the DFT code, 3 runs (81 atoms): 45 to 61 s each on one H100.", "PBEsol points that settle a saddle, and its search for lower states, in the DFT code, 5 runs (81 atoms): 54 to 103 s each on one H100.", "PBEsol single point of a clean slab, with the search for lower states, in the DFT code (80 atoms): 34 s on one H100.", "PBEsol states of a free atom in the DFT code (1 atoms): 14 s on 8 vCPUs (AMD EPYC).", "PBEsol single points for the adatom's vibrations in the DFT code, 6 runs (81 atoms): 29 to 45 s each on one H100.", "r²SCAN+rVV10 single point of a clean slab, with the search for lower states, in the DFT code (80 atoms): 180 s on one H100.", "r²SCAN+rVV10 states of a free atom in the DFT code (1 atoms): 108 s on 8 vCPUs (AMD EPYC).", "r²SCAN+rVV10 points that settle a minimum, and its search for lower states, in the DFT code, 3 runs (81 atoms): 139 to 248 s each on one H100.", "r²SCAN+rVV10 points that settle a saddle, and its search for lower states, in the DFT code, 4 runs (81 atoms): 160 to 458 s each on one H100.", "RPBE relaxation of a bulk metal in the DFT code (1 atoms): 9 s on 8 vCPUs (AMD EPYC).", "RPBE relaxation of a clean slab, 2 runs (80 atoms): 24 to 44 s each on one H100.", "RPBE single point of a clean slab, with the search for lower states, in the DFT code (80 atoms): 39 s on one H100.", "RPBE states of a free atom in the DFT code (1 atoms): 18 s on 8 vCPUs (AMD EPYC).", "RPBE points that settle a minimum, and its search for lower states, in the DFT code, 3 runs (81 atoms): 50 to 56 s each on one H100.", "RPBE points that settle a saddle, and its search for lower states, in the DFT code, 4 runs (81 atoms): 54 to 63 s each on one H100."]}